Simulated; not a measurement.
{"formula": "BaCaMgSbAs", "space_group": "Cmc2_1", "property": "electric field gradients and quadrupole couplings", "method": {"name": "r²SCAN+rVV10", "program": "dft", "known_error": "In our tests on 74 crystals, 83 quadrupole couplings of various elements lay typically 10% from the measured ones, and within 25% four times in five, though small ones can be far off."}, "notes": ["The gradients are for atoms at rest. Vzz is the tensor's principal value of largest size. A coupling is the size of eQVzz/h, for the isotope's tabulated quadrupole moment Q (Stone, IAEA, INDC(NDS)-0833, 2021).", "Spin–orbit coupling is left out, which can move the gradients at and beside Sb. In our tests it moved some heavy elements' by next to nothing, and Bi's in Bi₂Se₃ by over half.", "The remaining notes are on the crystal's structure and ground state.", "Without spin–orbit coupling, a narrow gap in r²SCAN+rVV10 of a compound of Sb, Te, Hg or Tl can be too wide as well as too narrow."], "caution": "Some of these results are doubtful; see the notes after them.", "structure": {"cell": {"a": 4.596, "b": 18.399, "c": 7.204}, "sites": [["Ba", "4a", 0, 0.1913, 0], ["Ca", "4a", 0, 0.0203, 0.2775], ["Mg", "4a", 0, 0.4113, 0.117], ["Sb", "4a", 0, 0.1648, 0.511], ["As", "4a", 0, 0.4478, 0.4893]], "relaxed_in": "r²SCAN+rVV10", "starting_structure": "a calculated one from the Open Quantum Materials Database"}, "values": {"sites": {"Ba": {"Vzz_1e21_V_per_m2": -3.14, "asymmetry": 0.14, "isotope": "137Ba", "quadrupole_coupling_size_MHz": 17.9, "highest_NQR_line_MHz": 8.99}, "Ca": {"Vzz_1e21_V_per_m2": 1.49, "asymmetry": 0.66, "isotope": "43Ca", "quadrupole_coupling_size_MHz": 1.47, "highest_NQR_line_MHz": 0.301}, "Mg": {"Vzz_1e21_V_per_m2": 0.78, "asymmetry": 0.48, "isotope": "25Mg", "quadrupole_coupling_size_MHz": 3.75, "highest_NQR_line_MHz": 1.08}, "Sb": {"Vzz_1e21_V_per_m2": 6.9, "asymmetry": 0.97, "isotope": "121Sb", "quadrupole_coupling_size_MHz": 90.6, "highest_NQR_line_MHz": 24.1}, "As": {"Vzz_1e21_V_per_m2": 4.72, "asymmetry": 0.31, "Vzz_axis": "at 21° to its shortest bond (to Mg)", "isotope": "75As", "quadrupole_coupling_size_MHz": 35.5, "highest_NQR_line_MHz": 18.0}}}, "ground_state": {"method": "r²SCAN+rVV10", "program": "dft", "energy_above_hull_meV_per_atom": 8, "magnetic_order": "none"}, "notes_on_the_results": {"notes": ["By Löwdin's projections, As's p orbital along the axis of Vzz holds 1.47 electrons, and the two across it 1.48 each on average. These counts move charge from anions to cations, so they compare only between sites with like neighbours, and to about 0.03 electron. In our tests an imbalance of under 0.2 electron followed the gradient poorly.", "Where the asymmetry is near 1, Vzz's sign and axis say little."]}, "run_times": {"this_property": ["r²SCAN+rVV10 single point with electric field gradients (10 atoms, 120 k-points): 39 s on 4 vCPUs (AMD EPYC).", "r²SCAN+rVV10 single point (10 atoms, 120 k-points): 47 s on 4 vCPUs (AMD EPYC).", "Together these used 5.7 vCPU-minutes."]}}